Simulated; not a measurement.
{"formula": "AgCuIn2S4", "space_group": "I-42m", "property": "point defect", "of": {"defect": "Cu on Ag's site"}, "method": {"name": "HSE06 supercell at one k-point, with the atoms held where r²SCAN left them after a search in PBEsol, and corrected for its size", "program": "VASP 6.6.1, with our DFT code for the band gap and the permittivities, and pydefect 0.10.1 for the correction"}, "notes": ["Charges from +2 to −2 were calculated, in a supercell of 48 atoms whose images lie 10.6 Å apart. There, at one mean-value k-point, away from Γ, VASP relaxed 15 defect structures with PBEsol, and then, with r²SCAN, the best at each charge that the defect held. A relaxation stops, often at its first step in the second functional, once it is predicted to gain under 4 meV more in the first or 8 meV in the second, and that gain is counted. One that runs out of steps may have up to 50 meV left. The size correction (after Kumagai and Oba) uses a static permittivity of 9.9 to 11.2 by axis, from our DFT code's perturbation theory with r²SCAN. That functional gives this crystal a direct gap of only 0.31 eV, so the permittivity is a rough one, from a coarse k-mesh that avoids the points of high symmetry.", "VASP then ran HSE06 on one of the defect's structures and on the perfect cell, with the atoms held. Those are the states that were stable in r²SCAN or might become so, with any other spin that lay lowest in PBEsol but that neither of the two could hold, and the hybrid hasn't tested any other charge. The valence-band top is the perfect cell's highest level, moved by r²SCAN's step from its k-point to the true top, and the gap of 1.1 eV is HSE06's by our DFT code.", "Where Cu has a partly filled d or f shell, its levels are less sure, since its structures and spins come from semilocal functionals, and a hybrid too can misplace such a shell.", "An electron that might trap itself beside it wasn't sought. Only the nearest neighbours are listed, so longer bonds may be left out.", "The remaining notes are on the crystal's structure and ground state.", "r²SCAN puts Cu's and Ag's filled d levels too high, so such a compound's gap is typically 0.6 to 1.1 eV too narrow, and can close."], "values": {"host_band_gap_eV": 1.08, "stable_charges": [0], "transition_levels": []}, "structure": {"cell": {"a": 5.681, "c": 11.296}, "sites": [["Ag", "2a", 0, 0, 0], ["Cu", "2b", 0, 0, 0.5], ["In", "4d", 0, 0.5, 0.25], ["S", "8i", 0.2316, 0.2316, 0.3803]], "relaxed_in": "r²SCAN", "starting_structure": "a calculated one from the Alexandria database"}, "ground_state": {"method": "r²SCAN", "program": "our DFT code", "energy_above_hull_meV_per_atom": 6, "magnetic_order": "none"}, "notes_on_the_results": {"notes": ["The defect is neutral at every Fermi level, with no level found in the gap. No positive state was found to be stable in the gap. No negative state was found to be stable in the gap.", "Counting from the valence-band top, the study from r²SCAN's energies, in the same gap, has no level in the gap.", "At a charge of 0, it has 4 S at 2.36 Å, where Ag had 4 S at 2.55 Å."], "on_the_method": {"known_error": "This sort of defect wasn't checked systematically, but donors' levels deeper than 0.1 eV were 0.3 eV from measured ones on average, and anion vacancies' 0.5 eV."}}, "run_times": {"this_property": ["Our DFT code, r²SCAN single point (8 atoms, 75 k-points): 7 s on 4 vCPUs (AMD EPYC).", "Our DFT code, HSE06 single point (8 atoms, 75 k-points): 29 s on 16 vCPUs (AMD EPYC).", "Our DFT code, r²SCAN single point with band energies (8 atoms, 5×5×5 k-mesh, bands at 4 k-points): 8 s on 4 vCPUs (AMD EPYC).", "Our DFT code, r²SCAN DFPT permittivity and Born charges with their ground state (8 atoms, 75 k-points): 9.4 min on 4 vCPUs (AMD EPYC).", "Our DFT code, r²SCAN DFPT Γ-point phonons with their ground state (8 atoms, 75 k-points): 7.6 min on 16 vCPUs (AMD EPYC).", "pydefect, finite-size charge corrections, 12 runs: 2 to 4 s each on 4 vCPUs (AMD EPYC), summing to 29 s.", "Its runs, timed or not, include those on the perfect crystal, and the semilocal search for the defect's structures."]}}